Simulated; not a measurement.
{"formula": "PrCuO2", "space_group": "R-3m", "property": "Bader charges", "method": {"name": "r²SCAN, with Bader's analysis of the density", "program": "our DFT code", "known_error": "In our tests on ten compounds of lanthanides with 4f in the core, our DFT code's charge on the lanthanide was 0.03 to 0.08 e higher than VASP's, and no other element's differed by more."}, "notes": ["A Bader charge is not an oxidation state: in a salt it's usually smaller, and in an alloy it also counts how the atoms share the space.", "Our own script averages the atoms' charges, and gives any maximum of the density on a bond between two like atoms of a non-metal or metalloid to those atoms.", "The remaining notes are on the crystal's structure and ground state.", "Pr is calculated as trivalent, with its 4f electrons held in the core, so their moment and levels are left out. Its PAW file is pslibrary's, regenerated with an added f projector that was set by agreement with VASP.", "r²SCAN binds monovalent Cu in oxides too weakly against divalent Cu and the metal, by about 0.1 eV for each Cu atom in our test against measurement. So it makes Cu₂O unstable against CuO and Cu, though the real one is stable. Pr's filled 4f level can really lie above the anions' bands, and narrow the gap greatly.", "r²SCAN puts Cu's and Ag's filled d levels too high, so such a compound's gap is typically 0.8 to 1.5 eV too narrow, and can close."], "structure": {"cell": {"a": 3.796, "c": 17.014}, "sites": [["Pr", "3a", 0, 0, 0], ["Cu", "3b", 0, 0, 0.5], ["O", "6c", 0, 0, 0.3944]], "relaxed_in": "r²SCAN", "starting_structure": "a measured one from the Crystallography Open Database"}, "values": {"mean_charges_e": {"Pr": 2.21, "Cu": 0.52, "O": -1.37}, "mean_basin_volumes_Å3": {"Pr": 18.2, "Cu": 21.8, "O": 15.4}}, "ground_state": {"method": "r²SCAN", "program": "our DFT code", "energy_above_hull_meV_per_atom": 35, "magnetic_order_without_4f_moments": "none"}, "run_times": {"this_property": ["Our DFT code, r²SCAN single point with Bader charges (4 atoms, 675 k-points): 7 s on 4 vCPUs (AMD EPYC)."]}}